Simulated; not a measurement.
{"formula": "ZnFeF5", "space_group": "P2_1/c", "property": "Bader charges", "method": {"name": "r²SCAN+U (U = 2.5 eV on Fe), with Bader's analysis of the density", "program": "our DFT code", "known_error": "In our tests on over 100 crystals, our DFT code's and VASP's mean charges of an element differed by 0.01 e in the median, and by about 0.3 e at most, in perchlorates, where our DFT code's match a calculation with all the electrons."}, "notes": ["A Bader charge is not an oxidation state: in a salt it's usually smaller, and in an alloy it also counts how the atoms share the space.", "Our own script averages the atoms' charges, and gives any maximum of the density on a bond between two like atoms of a non-metal or metalloid to those atoms.", "The remaining notes are on the crystal's structure and ground state.", "In our tests on five chlorides and bromides, the gap in r²SCAN with a U was up to 1.5 eV too narrow. We have tested no fluoride, whose gap may be several eV too narrow.", "r²SCAN+U can choose the wrong magnetic order, or give one to a crystal that really has none."], "values": {"mean_charges_e": {"Zn": 1.55, "Fe": 2.17, "F": -0.74}, "mean_basin_volumes_Å3": {"Zn": 9.2, "Fe": 7.2, "F": 14.2}}, "structure": {"cell": {"a": 5.102, "b": 9.712, "c": 7.465, "beta": 108.78}, "sites": [["Zn", "4e", -0.0092, -0.0063, 0.2763], ["Fe", "4e", 0.407, 0.2394, 0.1246], ["F", "4e", 0.1018, 0.1152, 0.1019], ["F", "4e", 0.1537, 0.108, 0.5177], ["F", "4e", 0.2763, 0.6439, 0.8333], ["F", "4e", 0.3603, 0.5874, 0.2794], ["F", "4e", 0.3619, 0.1931, 0.8618]], "relaxed_in": "r²SCAN+U (U = 2.5 eV on Fe)", "starting_structure": "a calculated one from the Alexandria database"}, "ground_state": {"method": "r²SCAN+U", "program": "our DFT code", "energy_above_hull_meV_per_atom": 54, "magnetic_order": "antiferromagnetic"}, "run_times": {"this_property": ["Our DFT code, r²SCAN+U single point with Bader charges (56 atoms, 60 k-points, spin-polarised): 2.4 min on 16 vCPUs (AMD EPYC)."]}}